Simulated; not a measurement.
{"formula": "La2Pd2Au", "space_group": "P4/mbm", "property": "optical response and colour of a metal", "method": {"name": "r²SCAN", "program": "dft", "known_error": "In our tests on 21 metals, its reflectance near 633 nm missed the measured one by 4 percentage points in the median, but by 19 to 28 in copper, TiN and AuAl₂, and in an earlier test by 38 in VN."}, "notes": ["The spectrum is that of independent particles, without local fields or spin–orbit coupling. The free electrons' damping isn't calculated, but taken as 0.1 eV. The transitions between bands are smeared by 0.1 eV, and their lifetimes, which would smooth peaks and dips, are left out.", "A reflectance is a flat surface's at normal incidence, and the colour is that of its mirror reflection in daylight. They and ε are means over polarisations. The film is free-standing and has that mean ε, and the sunlight is AM1.5G. The sphere is far smaller than the wavelength, and a value for a range is a mean over photon energy.", "r²SCAN puts the filled d bands of Au too high, so any transitions from them begin too low, in a true metal by some tenths of an eV. r²SCAN misplaces the f levels of La, so the transitions from or to them are unreliable.", "The lowest plasmon is taken as the first energy at which ε₁ rises through zero with an ε₂ under 2, or under 5 if that zero is sharp. The strongest peak of energy loss can lie far higher. Over 8 eV ε₁ often grazes zero, so the plasmon can be many eV wide, and another zero could have counted. Its energy hasn't been tested against measurement."], "caution": "The crystal's structure or ground state is in some doubt; see the notes after the results.", "structure": {"cell": {"a": 7.776, "c": 3.923}, "sites": [["La", "4g", 0.1793, 0.6793, 0], ["Pd", "4h", 0.3734, 0.8734, 0.5], ["Au", "2b", 0, 0, 0.5]], "relaxed_in": "r²SCAN", "starting_structure": "a calculated one from the Alexandria database"}, "values": {"unscreened_plasma_energy_of_free_electrons_eV": 3.84, "least_unscreened_plasma_energy_over_polarisations_eV": 3.74, "polarisation_of_plasmon_and_onset": "none, as they are those of the mean ε", "lowest_plasmon_eV": 11.01, "interband_onset_eV": null, "reflectance_percent": {"450 nm": 40, "550 nm": 46, "633 nm": 52, "650 nm": 54}, "permittivity_at_633_nm": {"ε1": -2.9, "ε2": 12}, "interband_ε2": {"0.5 eV": 70, "0.75 eV": 43, "1 eV": 31, "1.25 eV": 21, "1.5 eV": 17, "2 eV": 12, "3 eV": 9.3, "5 eV": 8.0}, "plasmonic_quality_−ε1/ε2_at_633_nm": 0.24, "colour_CIELAB": {"L*": 74, "a*": 3, "b*": 8, "C*": 9}, "sunlight_absorbed_by_an_opaque_piece_percent": 44, "daylight_through_a_10_nm_film_percent": 38, "width_of_hyperbolic_range_eV": 0.0, "absorption_of_a_small_sphere_in_water_um2_per_um3": {"400 to 700 nm": 22, "700 to 1350 nm": 6.6}, "mean_interband_ε2_from_800_to_2500_nm": 33}, "ground_state": {"method": "r²SCAN", "program": "dft", "energy_above_hull_meV_per_atom": 15, "magnetic_order": "none"}, "notes_on_the_results": {"notes": ["The free electrons' plasma energy is 3.84 eV (3.7 across c and 4.0 along c). The mean ε₁ first rises through zero at 2.40 eV, but with an ε₂ of 10 that is too damped to count as a plasmon. The lowest zero that is sharp, or has little loss, is the plasmon at 11.01 eV.", "The mean ε₂ of the transitions between bands is already over 1 at 0.3 eV, the lowest energy that is looked at, so no onset is given. A clear window, in which it stays under 1 just above the plasmon, is looked for only where the plasmon lies under 5 eV.", "At 633 nm, by axis, ε is −5.4 + 12i across c and 2.1 + 13i along c. Depending on the polarisation, it reflects 56% across c and 44% along c, a contrast of 13 points by the unrounded values.", "The absorption of a small sphere of it in water has no strong, clear peak between 0.5 and 5 eV, but rises to 61 μm² per μm³ by 5 eV. The sphere's plasmon needs ε₁ near −3.5 and a small ε₂.", "From 1.82 eV to 2.50 eV, ε₁ is negative for one polarisation and positive for another, and that is the widest of several such stretches. But to count as hyperbolic it has to be larger in size than ε₂ in both, and no such range is 0.05 eV wide. Within that stretch it comes nearest at 2.04 eV, where ε is −4.5 + 11i across c and 2.7 + 13i along c.", "The remaining notes are on the crystal's structure and ground state.", "Another structure of this formula, one built by analogy with a form of La₂Ni₂Au, in space group Cmmm, lies 11 meV per atom below the crystal."]}, "run_times": {"this_property": ["r²SCAN single point with independent-particle optics (10 atoms, 252 k-points, 63-point k-mesh for the optics, 215 bands, k·p interpolation between the k-points): 3.4 min on 4 vCPUs (Intel Xeon)."]}}